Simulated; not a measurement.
{"film": "amorphous In–Ga–Zn oxide (In:Ga:Zn = 1:2:1)", "defect": "one H in an oxygen vacancy", "method": "Plane-wave PAW DFT in VASP 6.6.1, with the potentials In_d, Ga_d_GW, Zn, O and H, at 450 eV, in a periodic amorphous cell of about 72 metal atoms, made self-consistent at the one k-point (¼, ¼, ¼). Each run begins with a rough one in PBEsol, which in a charged cell gives a BRMIX warning, as it starts from neutral atoms. Every run is a single point at a structure that r²SCAN relaxed in our DFT code, in a cell that a learned potential had quenched. A defect's structure is a minimum from a search about one site. It needn't be the lowest there, nor its charge the stable one. The cell has one defect for about 100 O, and a uniform background cancels any charge. Its O are matched to the perfect film's by the least movement, which also names any vacant site, and a distance from the defect is from the nearest of that site and its H. r²SCAN and LAK are meta-GGAs, and HSE06 is a screened hybrid. A quadrupole coupling, as NMR sees it, is C_Q = eQV_zz/h, where V_zz is the largest principal value in size of the electric field gradient at the nucleus, with the atoms at rest and no spin. η is that tensor's asymmetry, from 0 to 1, and near 1 the sign of C_Q means little. Q is 2.85783 for ²H, −25.58 for ¹⁷O, 772 for ¹¹⁵In, 107 for ⁷¹Ga and 122 for ⁶⁷Zn, in mb (Pyykkö, Mol. Phys. 116, 1328, 2018), the last good to 8%. The cores are frozen, so their polarisation is left out. The atoms described are any H, any hydroxyl's O, the nearest metal to any H on metal and, where electrons are trapped, the nearby metal or pair of metals whose spheres gain most s electrons in r²SCAN. Beside an H, those must also match the metals that hold the electrons in our DFT code. If that leaves no O or no metal, the most changed one is added, which is that within 4 Å whose 1s level the defect moves most, up or down. In, Ga and Zn count as bonded to O within 2.65, 2.35 and 2.5 Å, and to H within 2.45, 2.2 and 2.25, and H to O within 1.3.", "film's_making": "The film is modelled by 8 cubic, periodic and stoichiometric cells of 171 atoms, with no surface and no hydrogen of their own. A learned potential cooled each from a melt, at 10 K/ps from 1,900 to 700 K, at no pressure. r²SCAN relaxed the cells to zero pressure, though a cube keeps a shear stress of about 1 GPa, and aged them: it put a vacancy (neutral, and +2) or a proton at each O, or a hydride beside each metal atom, relaxed, undid that and relaxed again, and kept any form that was over 0.04 eV lower with no O–O or metal–metal bond. A wider search can still find lower ones. A sputtered or ALD film isn't made so, and its structure may differ.", "known_errors": "Against PySCF's r²SCAN with all electrons in 11 small molecules, the gradients at In, Ga and Zn were on average 10 to 12% too small with the usual potentials, and 2 to 4% with semicore ones, which free the next s and p shells. With either they were about 4% too small at O, and 3% too large at H. In four cells of amorphous InGaZnO₄, semicore potentials raised In's by 10%, Ga's by 9% and Zn's by 4%. No value here is corrected for that. In five defects' cells with the usual potentials, a cutoff of 600 eV or four k-points moved an element's in r²SCAN by under 1% on average. No larger cell was tried, and no second code has repeated a film.", "lab_check": "Against seven measured couplings of Zn, Ga and O in crystalline oxides and hydroxides, r²SCAN's median miss was 20%, which misses our bar of 15%, LAK's 20% and HSE06's 18%. r²SCAN's were 20 to 26% too small at three Ga, 43% at the one Zn, and up to 17% too large at three O. With semicore potentials, which we tried afterwards, its median miss was 18%. We found none at In or H, or in a film.", "series": "Quadrupole couplings: single H atoms in oxygen vacancies in amorphous In–Ga–Zn oxide (In:Ga:Zn = 1:2:1)", "cell": {"name": "cell 6, site 138", "atoms_with_no_defect": "In18 Ga36 Zn18 O99", "side_Å": 13.02, "film's_density_g/cm³": 5.66}, "charge": "−1", "hydrogen_is": "H on metal", "metals_about_the_vacant_site_in_the_perfect_film": "InGa2", "atoms_within_4_Å_of_the_defect_or_described_below,_by_their_numbers_in_this_cell,_xyz_in_Å": "the vacant site: -0.08 0.33 -0.32; H 170: 0.00 0.00 0.00; Ga 51: 1.46 0.17 0.76; Ga 26: -0.75 -1.33 -0.95; O 137: 2.37 0.83 -0.71; O 73: 0.37 -1.00 -2.43; O 129: -2.53 -0.70 -0.29; O 126: -1.05 -0.17 2.44; O 136: -0.46 -2.61 0.36; O 163: 1.33 1.37 2.14; O 157: 2.21 -1.39 1.39; Zn 56: -1.28 2.80 -1.47; O 93: -2.47 2.10 0.13; Ga 29: -2.07 1.31 1.87; Ga 30: -3.16 0.80 -1.11; O 151: 0.48 3.07 -1.92; O 113: -2.16 1.35 -2.55; In 16: 2.34 2.92 -0.95; Zn 58: 0.41 0.55 3.60; O 111: -1.62 -2.58 -2.11; In 4: 1.67 -0.05 -3.70; Ga 22: -1.53 -1.81 3.10; O 116: 3.14 -1.93 -1.35", "about_this_form": ["In r²SCAN this form's highest filled level lies over the conduction edge or within 0.3 eV of it, so in a larger cell the band may take its electrons.", "Its H is bonded as at charge +1, and metals nearby trap the two further electrons. Except in Ga-rich films with no In, such forms nearly always lie over their site's form at +1 in HSE06, even with the Fermi level at the conduction edge.", "The film doesn't go back once this defect is undone, so its changes include a lasting rearrangement."], "nuclei": [{"nucleus": "²H of atom 170", "is": "an H on metal", "neighbours_(and_how_many_O_each_metal_has)": "Ga at 1.65 Å (3 O), Ga at 1.80 Å (4 O); nearest O at 2.61 and 2.64 Å", "C_Q_MHz": {"r²SCAN": 0.076, "LAK": 0.079, "HSE06": 0.078}, "η": {"r²SCAN": 0.29, "LAK": 0.29, "HSE06": 0.3}}, {"nucleus": "¹⁷O of atom 111", "is": "the most changed O within 4 Å", "neighbours_(and_how_many_O_each_metal_has)": "Ga at 1.79 Å (4 O), Ga at 1.92 Å (4 O), In at 2.10 Å (6 O)", "from_the_defect_Å": 3.71, "in_the_perfect_film": "Ga at 1.82 Å (4 O), Ga at 1.86 Å (4 O), In at 2.10 Å (6 O)", "moved_from_there_Å": 0.46, "in_the_perfect_film_in_r²SCAN": {"C_Q_MHz": 5.59, "η": 0.43}, "C_Q_MHz": {"r²SCAN": 4.18, "LAK": 3.89, "HSE06": 4.37}, "η": {"r²SCAN": 0.51, "LAK": 0.52, "HSE06": 0.52}}, {"nucleus": "⁷¹Ga of atom 51", "is": "the nearest metal to an H on metal", "neighbours": "O at 1.83, 1.84 and 1.85 Å; H at 1.65 Å; nearest metal Zn at 3.05 Å", "from_the_defect_Å": 1.65, "in_the_perfect_film": "O at 1.82, 1.85, 1.86 and 1.90 Å; nearest metal In at 3.07 Å", "moved_from_there_Å": 0.17, "in_the_perfect_film_in_r²SCAN": {"C_Q_MHz": 16.3, "η": 0.89}, "C_Q_MHz": {"r²SCAN": 10.5, "LAK": 10.6, "HSE06": 11.2}, "η": {"r²SCAN": 0.52, "LAK": 0.51, "HSE06": 0.52}}, {"nucleus": "¹¹⁵In of atom 16", "is": "a metal with a share of the trapped electrons", "neighbours": "O at 2.11, 2.11 and 2.24 Å; nearest metal In at 2.91 Å", "from_the_defect_Å": 3.6, "in_the_perfect_film": "O at 2.05, 2.07, 2.15, 2.18 and 2.20 Å; nearest metal In at 3.05 Å", "moved_from_there_Å": 2.68, "s_electrons_gained_in_r²SCAN": 0.23, "in_the_perfect_film_in_r²SCAN": {"C_Q_MHz": 338, "η": 0.63}, "C_Q_MHz": {"r²SCAN": -324, "LAK": -343, "HSE06": -348}, "η": {"r²SCAN": 0.79, "LAK": 0.73, "HSE06": 0.75}}], "other_atoms_within_4_Å": {"columns": "the atom (and its neighbours), its distance from the defect in Å, C_Q in MHz in the perfect film in r²SCAN, the same here in r²SCAN, LAK and HSE06, and η here in r²SCAN", "rows": ["Ga 26 (4 O and 1 H, was 4 O) 1.80 24.6 13.8 13.8 14.2 0.85", "O 137 (InGa2) 2.53 4.17 5.07 4.71 5.29 0.32", "O 73 (In2Ga, was In3) 2.54 4.87 -5.89 -5.52 -6.13 0.83", "O 129 (Ga2Zn) 2.64 4.57 5.19 4.97 5.32 0.25", "O 126 (Ga2Zn) 2.66 -4.80 -5.10 -4.94 -5.24 0.93", "O 136 (GaZn2) 2.68 4.83 4.78 4.55 4.87 0.29", "O 163 (GaZn2) 2.86 5.80 5.58 5.13 5.78 0.43", "O 157 (InGa2) 2.96 5.85 6.06 5.60 6.30 0.35", "Zn 56 (4 O) 2.97 -32.8 -27.5 -27.7 -28.9 0.75", "O 93 (InGa2Zn) 3.01 2.50 -2.45 -2.33 -2.56 0.87", "Ga 29 (4 O) 3.08 18.3 16.8 16.7 17.4 0.82", "Ga 30 (4 O) 3.22 14.5 16.2 16.2 16.7 0.87", "O 151 (InGaZn) 3.22 5.32 6.37 6.02 6.52 0.33", "O 113 (Ga2Zn) 3.22 -4.62 -5.01 -4.77 -5.18 0.84", "Zn 58 (4 O, was 5 O) 3.66 -14.2 -19.3 -19.6 -20.2 0.51", "In 4 (4 O, was 6 O) 3.82 208 231 226 244 0.30", "Ga 22 (4 O) 3.90 11.5 11.5 11.6 12.2 0.58", "O 116 (Ga3) 3.92 5.16 4.89 4.47 5.12 0.68"]}, "run_times": ["r²SCAN ground state, with core levels and field gradients, in VASP, 2 runs (171 atoms): 728 to 1,251 s each on 16 vCPUs (AMD EPYC, Intel Xeon).", "LAK ground state, with core levels and field gradients, in VASP (171 atoms): 1,262 s on 16 vCPUs (Intel Xeon).", "HSE06 ground state, with core levels and field gradients, in VASP (171 atoms): 2,250 s on 16 vCPUs (Intel Xeon)."]}